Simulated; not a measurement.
{"conductor": "Au (fcc)", "space_group": "Fm-3m (225)", "shape": "a free-standing (110) film", "atoms_in_the_bare_cut's_repeat": "Au12", "nominal_thickness_nm_at_r²SCAN's_lattice": 1.75, "series": ["The (110) films of Au (fcc)", "Conductors' bare films of about 1.8 nm in thickness"], "about": "The ballistic conductance counts the channels that are open along the current, with the atoms at rest. It's the most that this perfect periodic structure could pass, with ideal contacts, and isn't a resistivity: a real line conducts far less once it's longer than a mean free path, and roughness can scatter its surface's states most.", "method": "Plane-wave PAW DFT in VASP, in r²SCAN, PBEsol, RPBE and PBEsol+SOC, at 450 eV, with the datasets Au, about 15 Å of vacuum and no dipole correction. The structure is r²SCAN's, and in PBEsol and RPBE it's scaled evenly to that method's own bulk volume, without being relaxed again. PBEsol+SOC adds spin–orbit coupling to PBEsol's converged potential, without further self-consistency. The self-consistent run, which gives the work function, has a Gaussian smearing of 0.06 eV, and k-points that span 96 Å or more. In its fixed potential we took the bands and their slopes at 1360 k-points in r²SCAN, on a mesh that is 3 times as fine near the Fermi level. Our own script then continued each level linearly across its cell of that mesh, found the chemical potential at 300 K, and averaged the number of open channels over the electrons' energies. The bulk's values are calculated likewise, along the same direction. The nominal thickness is that of a layer that holds the conductor's atoms at the bulk's mean volume for an atom. The excess energy is at 0 K, over as much of the bulk crystal as its atoms make. 1 fΩ m² is 10⁻¹⁵ Ω m², and one quantum is 77.5 µS.", "structure_found_by": "It's a flat cut through the crystal. It keeps r²SCAN's bulk lattice along its plane, in the shortest repeat. PBEsol relaxed all its atoms, both as cut and from a shaken start with no symmetry. The shaken one ended no lower, to within 5 meV, so r²SCAN then relaxed the other. Longer repeats and other packings weren't searched, so it needn't be the lowest form, and a real film might reconstruct or break up. r²SCAN's relaxation has 0.1 eV of smearing, and k-points that span 40 Å or more. With those it also tried a start with parallel moments and one with mixed signs. No moment of 0.1 μB stayed that lowers the cell by 3 meV, so the final runs start with no spin.", "tests": "Our sums gave free electrons' exact conductance within 1% in one, two and three dimensions, but they can miscount at a node or a small gap, usually upwards, unless the mesh there is very fine. Several metals' bulk conductances are within about 1% of those that a second code, our DFT code, gave by another method, and CoSi's and CuAl2's within 3%. A finer mesh moved most tested bulks' by at most about 1%. In seven films, of Cu, Ru, Mo, NiAl, MoP, CoSi and NbAs, a cutoff of 600 eV, 5 Å more vacuum, denser k-points or a finer mesh for the bands moved r²SCAN's conductance by at most 1.1%, its excess energy by 0.4% and its work function by 0.03 eV (0.7%). ", "lab_check": "The conductance hasn't been checked against measurements. The work functions missed our check, on 24 clean faces of ten elements, in films of 1.5 nm or more, against Derry, Kern and Worth's recommended values (as arXiv:1902.07811 quotes them). On average r²SCAN's were 0.28 eV (5.9%) off, PBEsol's 0.20 eV (4.2%) and RPBE's 0.41 eV (8.7%), mostly too low, where our mark was 5%. Their changes between faces were 38 to 43% off, against a mark of 35%, though about 89% had the right sign.", "results": {"r²SCAN": {"ballistic_conductance_along": {"[1-10]": {"in_quanta_of_2e2_over_h_per_nm_of_width": 20.7, "per_area_of_the_cross_section_per_fOhm_m2": 0.915, "the_bulk's_per_fOhm_m2": 0.902, "over_the_bulk's": 1.01, "quanta_with_the_chemical_potential_shifted_by_eV": {"-0.2": 20.4, "-0.1": 20.5, "+0.1": 20.7, "+0.2": 20.8}, "conductivity_over_the_bulk's_if_all_states_had_one_lifetime": 0.96}, "[001]": {"in_quanta_of_2e2_over_h_per_nm_of_width": 16.3, "per_area_of_the_cross_section_per_fOhm_m2": 0.722, "the_bulk's_per_fOhm_m2": 0.867, "over_the_bulk's": 0.832, "quanta_with_the_chemical_potential_shifted_by_eV": {"-0.2": 15.6, "-0.1": 15.9, "+0.1": 16.2, "+0.2": 16.3}, "conductivity_over_the_bulk's_if_all_states_had_one_lifetime": 0.689}}, "density_of_states_at_the_chemical_potential_per_eV_and_atom_of_the_conductor": 0.292, "the_bulk's_density_of_states": 0.27, "work_function_eV": 4.99, "excess_energy_eV_per_atom": 0.135, "excess_energy_per_nominal_surface_J_m2": 1.08}, "PBEsol": {"lengths_scaled_by": 0.9891, "ballistic_conductance_along": {"[1-10]": {"in_quanta_of_2e2_over_h_per_nm_of_width": 20.7, "per_area_of_the_cross_section_per_fOhm_m2": 0.928, "the_bulk's_per_fOhm_m2": 0.918, "over_the_bulk's": 1.01, "quanta_with_the_chemical_potential_shifted_by_eV": {"-0.2": 20.3, "-0.1": 20.7, "+0.1": 21.1, "+0.2": 21.5}, "conductivity_over_the_bulk's_if_all_states_had_one_lifetime": 0.927}, "[001]": {"in_quanta_of_2e2_over_h_per_nm_of_width": 16.2, "per_area_of_the_cross_section_per_fOhm_m2": 0.727, "the_bulk's_per_fOhm_m2": 0.883, "over_the_bulk's": 0.823, "quanta_with_the_chemical_potential_shifted_by_eV": {"-0.2": 15.9, "-0.1": 16.3, "+0.1": 16.4, "+0.2": 16.7}, "conductivity_over_the_bulk's_if_all_states_had_one_lifetime": 0.69}}, "density_of_states_at_the_chemical_potential_per_eV_and_atom_of_the_conductor": 0.303, "the_bulk's_density_of_states": 0.284, "work_function_eV": 5.11, "excess_energy_eV_per_atom": 0.151, "excess_energy_per_nominal_surface_J_m2": 1.23}, "RPBE": {"lengths_scaled_by": 1.0173, "ballistic_conductance_along": {"[1-10]": {"in_quanta_of_2e2_over_h_per_nm_of_width": 20.3, "per_area_of_the_cross_section_per_fOhm_m2": 0.883, "the_bulk's_per_fOhm_m2": 0.873, "over_the_bulk's": 1.01, "quanta_with_the_chemical_potential_shifted_by_eV": {"-0.2": 20.0, "-0.1": 20.1, "+0.1": 20.4, "+0.2": 20.4}, "conductivity_over_the_bulk's_if_all_states_had_one_lifetime": 0.967}, "[001]": {"in_quanta_of_2e2_over_h_per_nm_of_width": 16.0, "per_area_of_the_cross_section_per_fOhm_m2": 0.695, "the_bulk's_per_fOhm_m2": 0.839, "over_the_bulk's": 0.829, "quanta_with_the_chemical_potential_shifted_by_eV": {"-0.2": 15.2, "-0.1": 15.5, "+0.1": 16.0, "+0.2": 16.0}, "conductivity_over_the_bulk's_if_all_states_had_one_lifetime": 0.686}}, "density_of_states_at_the_chemical_potential_per_eV_and_atom_of_the_conductor": 0.318, "the_bulk's_density_of_states": 0.295, "work_function_eV": 4.82, "excess_energy_eV_per_atom": 0.087, "excess_energy_per_nominal_surface_J_m2": 0.67}, "PBEsol+SOC": {"lengths_scaled_by": 0.9891, "ballistic_conductance_along": {"[1-10]": {"in_quanta_of_2e2_over_h_per_nm_of_width": 20.5, "per_area_of_the_cross_section_per_fOhm_m2": 0.916, "the_bulk's_per_fOhm_m2": 0.917, "over_the_bulk's": 0.999, "quanta_with_the_chemical_potential_shifted_by_eV": {"-0.2": 20.6, "-0.1": 20.8, "+0.1": 21.2, "+0.2": 21.4}, "conductivity_over_the_bulk's_if_all_states_had_one_lifetime": 0.905}, "[001]": {"in_quanta_of_2e2_over_h_per_nm_of_width": 15.4, "per_area_of_the_cross_section_per_fOhm_m2": 0.69, "the_bulk's_per_fOhm_m2": 0.883, "over_the_bulk's": 0.781, "quanta_with_the_chemical_potential_shifted_by_eV": {"-0.2": 15.2, "-0.1": 15.3, "+0.1": 15.8, "+0.2": 16.0}, "conductivity_over_the_bulk's_if_all_states_had_one_lifetime": 0.631}}, "density_of_states_at_the_chemical_potential_per_eV_and_atom_of_the_conductor": 0.313, "the_bulk's_density_of_states": 0.3}}, "agreement_on_the_conductance_per_area": {"[1-10]": {"range_across_methods_as_percent_of_their_mean": 5, "it_is": "within 3% of the bulk's in at least one method"}, "[001]": {"range_across_methods_as_percent_of_their_mean": 5, "it_is": "below the bulk's in every method"}}, "inside_the_film": {"about": "In r²SCAN. The shares of the conductance along [1-10] weigh each state by its projections on the atoms' spheres, which favour d orbitals.", "layers": 12, "spacings_of_the_top_layers_in_the_bulk_and_here_A": [[1.459, 1.262], [1.459, 1.587], [1.459, 1.407]], "percent_of_the_conductance_by_layer_from_the_top": [["Au", 8.2], ["Au", 8.5], ["Au", 8.3], ["Au", 8.1], ["Au", 8.6], ["Au", 8.3], ["Au", 8.3], ["Au", 8.6], ["Au", 8.1], ["Au", 8.3], ["Au", 8.5], ["Au", 8.2]]}, "structure_in_r²SCAN": {"repeat_A": [[2.9184, 0.0, 0.0], [0.0, 4.1272, 0.0]], "currents'_directions": {"[1-10]": [1.0, 0.0, 0.0], "[001]": [0.0, 1.0, 0.0]}, "atoms_A": [["Au", 1.459, 2.064, 7.612], ["Au", 0.0, 0.0, 8.874], ["Au", 1.459, 2.064, 10.461], ["Au", 0.0, 0.0, 11.868], ["Au", 1.459, 2.064, 13.365], ["Au", 0.0, 0.0, 14.81], ["Au", 1.459, 2.064, 16.29], ["Au", 0.0, 0.0, 17.735], ["Au", 1.459, 2.064, 19.232], ["Au", 0.0, 0.0, 20.639], ["Au", 1.459, 2.064, 22.226], ["Au", 0.0, 0.0, 23.488]]}, "run_times": ["r²SCAN relaxation of a bulk crystal, in VASP, 2 runs (1 atoms): 11 to 29 s each on 16 vCPUs (AMD EPYC, Intel Xeon).", "r²SCAN bands of a bulk crystal, in VASP (1 atoms): 140 s on 16 vCPUs (AMD EPYC).", "PBEsol relaxation of a bulk crystal, in VASP, 2 runs (1 atoms): 5 to 12 s each on 16 vCPUs (AMD EPYC).", "PBEsol bands of a bulk crystal, in VASP (1 atoms): 50 s on 16 vCPUs (AMD EPYC).", "RPBE relaxation of a bulk crystal, in VASP, 2 runs (1 atoms): 8 to 11 s each on 16 vCPUs (AMD EPYC).", "RPBE bands of a bulk crystal, in VASP (1 atoms): 76 s on 16 vCPUs (Intel Xeon).", "PBEsol bands with spin–orbit coupling of a bulk crystal, in VASP (1 atoms): 169 s on 16 vCPUs (Intel Xeon).", "PBEsol relaxation of a film, in VASP, 2 runs (12 atoms): 512 to 913 s each on 16 vCPUs (AMD EPYC, Intel Xeon).", "r²SCAN relaxation of a film, in VASP (12 atoms): 1,263 s on 16 vCPUs (Intel Xeon).", "r²SCAN single point of a film, in VASP, 2 runs (12 atoms): 407 to 706 s each on 16 vCPUs (AMD EPYC, Intel Xeon).", "r²SCAN bands of a film, in VASP (12 atoms): 11,481 s on 16 vCPUs (AMD EPYC).", "r²SCAN single point of a bulk crystal, in VASP (1 atoms): 349 s on 16 vCPUs (AMD EPYC).", "PBEsol bands of a film, in VASP (12 atoms): 6,430 s on 16 vCPUs (Intel Xeon).", "PBEsol single point of a bulk crystal, in VASP (1 atoms): 70 s on 16 vCPUs (AMD EPYC).", "RPBE bands of a film, in VASP (12 atoms): 4,324 s on 16 vCPUs (Intel Xeon).", "RPBE single point of a bulk crystal, in VASP (1 atoms): 87 s on 16 vCPUs (AMD EPYC).", "PBEsol bands with spin–orbit coupling of a film, in VASP (12 atoms): 21,257 s on 16 vCPUs (AMD EPYC)."]}